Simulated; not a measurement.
{"formula": "Sr6YRh(BO3)6", "space_group": "R-3", "property": "electronic permittivity and Born charges", "method": {"name": "HSE06 perturbation theory, with the ions held, on the structure from r²SCAN", "program": "dft", "known_error": "In our tests of HSE06 on 19 crystals without moments, the electronic permittivity was typically 2% from the measured one, and at worst 35% too low."}, "notes": ["The indices and the reflectance, at normal incidence, hold well below the gap and above the vibrations, and the polarisability is by Clausius and Mossotti's relation. A single permittivity is a mean over directions, and the single index and the reflectance follow from the mean electronic permittivity. The principal indices are listed lowest first, and the birefringence is their spread.", "Tensors have x along a and y in the plane of a and b, and a Born tensor is that of the atom at its site's listed position, with a row for each direction of the field. An element's sites are numbered in the structure's order.", "The structure's stability wasn't tested in HSE06.", "The remaining notes are on the crystal's structure and ground state.", "In our tests on compounds of Rh, Ir, Pd, Pt or Au with oxygen or a halogen, the gap in r²SCAN was typically 30 to 50% narrower than HSE06's, which may itself be too wide."], "values": {"electronic_permittivity": 3.16, "refractive_index": 1.78, "principal_refractive_indices": [1.766, 1.766, 1.805], "birefringence": 0.04, "reflectance_below_the_gap": 0.079, "electronic_polarisability_Å3_per_formula_unit": 39.4, "electronic_permittivity_tensor": [[3.12, 0, 0], [0, 3.12, 0], [0, 0, 3.26]], "born_charges_e": [{"site": "Sr", "mean": 2.54, "tensor": [[2.62, 0.31, -0.01], [0.28, 2.63, 0], [0.06, -0.2, 2.37]]}, {"site": "Y", "mean": 3.73, "tensor": [[3.34, -0.18, 0], [0.18, 3.34, 0], [0, 0, 4.5]]}, {"site": "Rh", "mean": 2.44, "tensor": [[2.36, -0.18, 0], [0.18, 2.36, 0], [0, 0, 2.6]]}, {"site": "B", "mean": 2.13, "tensor": [[2.08, -0.75, -0.01], [-0.82, 1.33, -0.88], [-0.38, -0.33, 2.96]]}, {"site": "O1", "mean": -1.96, "tensor": [[-2.09, 0.42, -0.29], [0.65, -1.97, 0.47], [-0.32, 0.3, -1.81]]}, {"site": "O2", "mean": -1.95, "tensor": [[-1.96, -0.02, -0.29], [-0.11, -1.73, -0.1], [-0.5, -0.09, -2.15]]}, {"site": "O3", "mean": -1.79, "tensor": [[-1.23, 0.21, -0.27], [0.05, -1.58, 0.88], [-0.04, 0.64, -2.55]]}]}, "structure": {"cell": {"a": 12.231, "c": 9.116}, "sites": [["Sr", "18f", 0.0427, 0.4708, 0.3034], ["Y", "3a", 0, 0, 0], ["Rh", "3b", 0, 0, 0.5], ["B", "18f", 0.0562, 0.1928, 0.2408], ["O", "18f", 0.0071, 0.2631, 0.1873], ["O", "18f", 0.0322, 0.8726, 0.1534], ["O", "18f", 0.0419, 0.1631, 0.3895]], "relaxed_in": "r²SCAN", "starting_structure": "a calculated one from the Materials Cloud three-dimensional crystals database, as copied in the data set Massive Atomic Diversity"}, "ground_state": {"method": "r²SCAN", "program": "dft", "energy_above_hull_meV_per_atom": 0, "magnetic_order": "none"}, "run_times": {"this_property": ["HSE06 single point (32 atoms, 3×3×3 k-mesh): 30 s on 16 vCPUs (AMD EPYC).", "HSE06 DFPT permittivity and Born charges with their ground state (32 atoms, 3×3×3 k-mesh): 8.2 min on 32 vCPUs (AMD EPYC).", "Together these used 4.5 vCPU-hours."]}}